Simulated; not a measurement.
{"material": "amorphous Y₀.₆Zn₀.₄O₁.₃ on InAs", "family": "amorphous insulators on silicon, germanium and other cubic channels", "design": {"channel": "InAs", "host": "Y", "guest": "Zn", "share": 0.4, "nitrogen": 0}, "what": "one periodic stack of amorphous Y₀.₆Zn₀.₄O₁.₃ and InAs(001), with two interfaces", "formula": "In48Y42Zn28As40O103", "method": "A stack is periodic, with two abrupt interfaces on InAs(001), and has no native oxide, interlayer, hydrogen or fixed charge. Both of the channel's faces end in In. The insulator has just enough extra anions to take the electrons of the faces' cut bonds. The insulator was melted and quenched between the faces by the learned potential PET-MAD, with every mass set to 25 u, under restraints that keep the channel whole, its back bonds free of anions, the anions apart and the film unpolarised. Then r²SCAN relaxed it for up to about eight steps at one k-point, with the channel's inner planes held, and lined up the two sides by the potentials at their atoms. The insulator's edges are medians over 6 cells of the glass alone, which PET-MAD quenched and r²SCAN relaxed. They are from PBE0 with 1/ε∞ of exact exchange, in one snapshot of PET-MAD's zero-point and 300 K vibrations. The channel's edges are HSE06's at r²SCAN's lattice, with the valence edge raised as spin–orbit coupling raises r²SCAN's. The code is our DFT code, but for the channel's lattice and spin–orbit shift and the glass's ε∞, which are VASP's.", "check_against_measurements": {"summary": "This method failed its check, against internal photoemission from one group on 12 channels and photoemission from seven groups on silicon. Between channels, a change in the insulator's conduction edge over the channel's valence edge was 0.68 eV off (root mean square), where 0.5 was allowed and predicting no change gives 0.70. A change of insulator was 0.69 eV off for electrons, against 0.64, and 0.87 for holes, against 0.92. Without silica, both were about twice as far off as predicting no change. Against internal photoemission, the conduction edges of insulators other than silica lay 0.5 eV too low on silicon, on average, and 0.5 eV too high on germanium. Barriers for holes were 0.7 eV too high on average, and Al₂O₃'s and HfO₂'s on silicon 0.9 to 2.3 eV too high. Nine of the alloy channels weren't compared, SiGe among them. The channel's gap, which the barrier for electrons subtracts, is unchecked, as are the density, the permittivity and the bonds.", "properties": {}}, "caveats": ["The potential feels no long-range field, and it sets where the ions near the interface end up, and so the interface's dipole. Melting eight pairs again in r²SCAN moved their mean barriers by up to 0.7 eV, and the standard errors leave that out.", "A stack has a gap if r²SCAN gives it over 0.3 eV at its one k-point. The others are averaged in, and the mean is unsound if they are the majority.", "By our own rule, a cell is partly crystallised if its cations' strongest Bragg peak is over half a perfect crystal's. Glassy ones have 0.15 to 0.4 of it, and some lie between.", "The hybrid's gaps of these glasses can miss those of real films by about 2 eV either way. Silica's is 9.9 eV against a measured 8.9 (Afanas'ev and Stesmans, 2000)."], "this_stack": {"electron_barrier_ev": 2.251, "hole_barrier_ev": 2.286, "r2scan_gap_at_one_k_point_ev": 1.171}, "mean_of_all_stacks": {"electron_barrier_ev": 2.36, "hole_barrier_ev": 2.172, "percent_with_a_gap": 100.0}, "partly_crystallised": false, "strongest_bragg_peak_of_the_cations": 0.209, "mean_atom_of_the_channel_faces": {"bonds_to_insulator_anions": 2.188, "bonds_to_insulator_cations": 0.188, "bonds_along_the_face": 0.0, "share_with_under_four_bonds": 0.0}, "largest_force_left_ev_angstrom": 0.05, "quench_ps": 13.8, "structure_from_learned_potential": {"lattice_angstrom": [[12.219, 0.0, 0.0], [0.0, 12.219, 0.0], [0.0, 0.0, 33.957]], "sites_fractional": [["In", 0.9812, 0.015, 0.4503], ["In", 0.2283, 0.2101, 0.4494], ["In", 0.018, 0.5196, 0.455], ["In", 0.2276, 0.7455, 0.442], ["In", 0.5425, 0.0452, 0.4624], ["In", 0.7506, 0.2767, 0.4584], ["In", 0.5031, 0.523, 0.4449], ["In", 0.7268, 0.7177, 0.4544], ["As", 0.1288, 0.3746, 0.4081], ["As", 0.3861, 0.1197, 0.4079], ["As", 0.1144, 0.8923, 0.4053], ["As", 0.3692, 0.6331, 0.4007], ["As", 0.6241, 0.3821, 0.4071], ["As", 0.8561, 0.1379, 0.4057], ["As", 0.6259, 0.8808, 0.413], ["As", 0.877, 0.6267, 0.4085], ["In", 0.9984, 0.2519, 0.362], ["In", 0.2549, 0.0037, 0.3601], ["In", 0.9982, 0.7539, 0.3609], ["In", 0.2467, 0.4943, 0.3594], ["In", 0.4984, 0.2517, 0.3609], ["In", 0.7484, 0.998, 0.3614], ["In", 0.5071, 0.7606, 0.3608], ["In", 0.7543, 0.502, 0.3608], ["As", 0.125, 0.125, 0.3148], ["As", 0.375, 0.375, 0.3148], ["As", 0.125, 0.625, 0.3148], ["As", 0.375, 0.875, 0.3148], ["As", 0.625, 0.125, 0.3148], ["As", 0.875, 0.375, 0.3148], ["As", 0.625, 0.625, 0.3148], ["As", 0.875, 0.875, 0.3148], ["In", 0.0, 0.0, 0.2699], ["In", 0.25, 0.25, 0.2699], ["In", 0.0, 0.5, 0.2699], ["In", 0.25, 0.75, 0.2699], ["In", 0.5, 0.0, 0.2699], ["In", 0.75, 0.25, 0.2699], ["In", 0.5, 0.5, 0.2699], ["In", 0.75, 0.75, 0.2699], ["As", 0.125, 0.375, 0.2249], ["As", 0.375, 0.125, 0.2249], ["As", 0.125, 0.875, 0.2249], ["As", 0.375, 0.625, 0.2249], ["As", 0.625, 0.375, 0.2249], ["As", 0.875, 0.125, 0.2249], ["As", 0.625, 0.875, 0.2249], ["As", 0.875, 0.625, 0.2249], ["In", 0.0, 0.25, 0.1799], ["In", 0.25, 0.0, 0.1799], ["In", 0.0, 0.75, 0.1799], ["In", 0.25, 0.5, 0.1799], ["In", 0.5, 0.25, 0.1799], ["In", 0.75, 0.0, 0.1799], ["In", 0.5, 0.75, 0.1799], ["In", 0.75, 0.5, 0.1799], ["As", 0.125, 0.125, 0.1349], ["As", 0.375, 0.375, 0.1349], ["As", 0.125, 0.625, 0.1349], ["As", 0.375, 0.875, 0.1349], ["As", 0.625, 0.125, 0.1349], ["As", 0.875, 0.375, 0.1349], ["As", 0.625, 0.625, 0.1349], ["As", 0.875, 0.875, 0.1349], ["In", 0.0003, 0.0003, 0.0901], ["In", 0.2467, 0.2516, 0.0894], ["In", 0.9975, 0.5096, 0.0897], ["In", 0.2456, 0.7521, 0.0909], ["In", 0.4983, 0.0028, 0.0891], ["In", 0.7482, 0.2546, 0.0895], ["In", 0.4994, 0.5044, 0.0905], ["In", 0.7492, 0.7554, 0.0872], ["As", 0.1318, 0.3925, 0.0447], ["As", 0.375, 0.1317, 0.0432], ["As", 0.1278, 0.8779, 0.044], ["As", 0.3722, 0.6301, 0.047], ["As", 0.6371, 0.3973, 0.0457], ["As", 0.8754, 0.1251, 0.0446], ["As", 0.624, 0.8845, 0.0399], ["As", 0.8872, 0.6413, 0.0402], ["In", 0.9771, 0.2887, 0.0084], ["In", 0.2761, 0.9788, 0.0006], ["In", 0.0099, 0.7665, 0.9914], ["In", 0.284, 0.4848, 0.9986], ["In", 0.5053, 0.2718, 0.0053], ["In", 0.7137, 0.0476, 0.9977], ["In", 0.4791, 0.7625, 0.0002], ["In", 0.7778, 0.5052, 0.9958], ["O", 0.4504, 0.2849, 0.7339], ["Y", 0.4355, 0.6742, 0.5275], ["O", 0.3763, 0.7297, 0.8014], ["O", 0.5829, 0.9219, 0.6391], ["Y", 0.2626, 0.848, 0.8352], ["O", 0.5925, 0.2246, 0.4939], ["O", 0.7759, 0.0151, 0.652], ["Zn", 0.6785, 0.5863, 0.5324], ["Y", 0.058, 0.5316, 0.6837], ["Zn", 0.7556, 0.8788, 0.5138], ["O", 0.7797, 0.7877, 0.7042], ["Y", 0.86, 0.0671, 0.5475], ["O", 0.2827, 0.2909, 0.6765], ["O", 0.5578, 0.4774, 0.7951], ["O", 0.1195, 0.6521, 0.4755], ["Y", 0.2696, 0.4319, 0.5284], ["Y", 0.4697, 0.5068, 0.9256], ["Y", 0.3795, 0.9073, 0.7133], ["Zn", 0.1254, 0.9563, 0.5778], ["O", 0.0797, 0.1444, 0.4716], ["Y", 0.7315, 0.4375, 0.7771], ["Y", 0.7984, 0.1318, 0.7572], ["Y", 0.056, 0.332, 0.9027], ["O", 0.8885, 0.3936, 0.4661], ["O", 0.2736, 0.9973, 0.5601], ["Y", 0.9513, 0.0112, 0.6528], ["Zn", 0.4963, 0.4398, 0.7443], ["Y", 0.2467, 0.6299, 0.771], ["Y", 0.1517, 0.8206, 0.6715], ["O", 0.397, 0.8904, 0.9713], ["O", 0.4226, 0.3444, 0.5636], ["O", 0.9847, 0.3844, 0.6515], ["O", 0.7375, 0.7336, 0.6254], ["O", 0.4612, 0.2444, 0.8462], ["O", 0.3567, 0.5145, 0.7312], ["O", 0.716, 0.4628, 0.6369], ["O", 0.3716, 0.4938, 0.628], ["O", 0.6098, 0.7648, 0.8246], ["O", 0.8701, 0.3459, 0.8949], ["Y", 0.7687, 0.833, 0.8231], ["O", 0.1137, 0.7194, 0.947], ["Y", 0.617, 0.1092, 0.6306], ["Y", 0.2237, 0.1258, 0.9065], ["O", 0.9362, 0.5804, 0.5861], ["O", 0.4947, 0.0901, 0.5832], ["O", 0.2409, 0.2055, 0.6031], ["Zn", 0.529, 0.3568, 0.5175], ["O", 0.8512, 0.9498, 0.8644], ["Y", 0.2307, 0.1129, 0.665], ["O", 0.0493, 0.5124, 0.8952], ["O", 0.5379, 0.6628, 0.9566], ["O", 0.5345, 0.8603, 0.7395], ["Zn", 0.7335, 0.0156, 0.8973], ["O", 0.3884, 0.8033, 0.6533], ["Y", 0.7103, 0.6031, 0.6899], ["O", 0.5547, 0.2811, 0.6436], ["O", 0.5938, 0.5847, 0.8841], ["O", 0.7177, 0.1692, 0.8753], ["O", 0.3105, 0.7834, 0.4956], ["Y", 0.8689, 0.2672, 0.8369], ["Y", 0.0241, 0.0053, 0.8459], ["Zn", 0.1113, 0.2122, 0.7986], ["O", 0.372, 0.5277, 0.8679], ["O", 0.2758, 0.611, 0.5515], ["O", 0.716, 0.2559, 0.799], ["O", 0.0055, 0.8896, 0.7062], ["O", 0.2148, 0.4575, 0.7946], ["O", 0.9113, 0.7743, 0.7895], ["O", 0.4111, 0.3869, 0.9774], ["O", 0.4486, 0.8191, 0.5666], ["O", 0.0034, 0.0735, 0.5863], ["O", 0.8994, 0.9536, 0.4982], ["O", 0.571, 0.3429, 0.919], ["O", 0.0327, 0.1266, 0.8926], ["O", 0.0652, 0.8467, 0.8752], ["Y", 0.5057, 0.6142, 0.8305], ["Zn", 0.734, 0.8937, 0.618], ["O", 0.9632, 0.1196, 0.8004], ["O", 0.4024, 0.0943, 0.9101], ["Y", 0.2658, 0.3367, 0.7413], ["O", 0.9223, 0.0991, 0.7148], ["O", 0.0822, 0.8129, 0.5549], ["O", 0.6593, 0.0003, 0.5066], ["O", 0.1686, 0.6829, 0.8298], ["Zn", 0.5123, 0.1384, 0.7386], ["Zn", 0.8827, 0.8623, 0.7402], ["O", 0.8388, 0.3514, 0.9804], ["Zn", 0.2345, 0.5691, 0.6043], ["O", 0.8932, 0.326, 0.7574], ["O", 0.2688, 0.2391, 0.8001], ["Y", 0.4501, 0.92, 0.9069], ["Y", 0.3888, 0.9454, 0.61], ["O", 0.1692, 0.9985, 0.9505], ["Y", 0.3717, 0.1003, 0.8194], ["O", 0.8647, 0.4629, 0.8233], ["Y", 0.9821, 0.0608, 0.9496], ["O", 0.8036, 0.0867, 0.9455], ["Zn", 0.4335, 0.2417, 0.6772], ["O", 0.7216, 0.168, 0.5796], ["O", 0.0568, 0.6079, 0.7492], ["Y", 0.0629, 0.2606, 0.6052], ["Zn", 0.4823, 0.2243, 0.9072], ["O", 0.272, 0.7466, 0.7192], ["O", 0.1006, 0.4052, 0.7259], ["O", 0.5546, 0.6103, 0.5717], ["O", 0.1668, 0.4222, 0.5881], ["Zn", 0.9197, 0.825, 0.9004], ["O", 0.2316, 0.2989, 0.8921], ["O", 0.0554, 0.2282, 0.9591], ["Zn", 0.1652, 0.8549, 0.9236], ["Y", 0.3661, 0.6257, 0.6785], ["Zn", 0.8701, 0.4888, 0.627], ["O", 0.9788, 0.831, 0.6305], ["O", 0.1128, 0.9104, 0.7968], ["O", 0.5431, 0.6229, 0.6653], ["Zn", 0.8745, 0.7505, 0.6596], ["Zn", 0.172, 0.7175, 0.5257], ["O", 0.2128, 0.9743, 0.7085], ["O", 0.7705, 0.9531, 0.7664], ["O", 0.8951, 0.597, 0.6754], ["Zn", 0.2968, 0.3513, 0.6209], ["O", 0.807, 0.9053, 0.5693], ["Y", 0.5536, 0.7435, 0.6182], ["Zn", 0.0215, 0.4773, 0.5595], ["Y", 0.8747, 0.5345, 0.8848], ["O", 0.0881, 0.4465, 0.509], ["Zn", 0.354, 0.9169, 0.5204], ["O", 0.771, 0.5938, 0.7517], ["Y", 0.3484, 0.163, 0.55], ["O", 0.8331, 0.2098, 0.5076], ["O", 0.8274, 0.7161, 0.8751], ["O", 0.4168, 0.0497, 0.5021], ["O", 0.2938, 0.5509, 0.9438], ["O", 0.2202, 0.0399, 0.8511], ["O", 0.6641, 0.4237, 0.5458], ["O", 0.2569, 0.266, 0.5064], ["Zn", 0.777, 0.3091, 0.5531], ["Y", 0.5422, 0.4494, 0.602], ["Y", 0.0292, 0.447, 0.7866], ["O", 0.1347, 0.1892, 0.7401], ["Y", 0.1969, 0.6254, 0.8987], ["O", 0.7826, 0.5763, 0.9408], ["Zn", 0.4986, 0.8464, 0.7954], ["O", 0.058, 0.1597, 0.6579], ["Y", 0.9956, 0.2895, 0.4983], ["Y", 0.9967, 0.2681, 0.7063], ["O", 0.6156, 0.1718, 0.9753], ["Zn", 0.605, 0.1181, 0.5404], ["Y", 0.0763, 0.016, 0.746], ["O", 0.4098, 0.0435, 0.7613], ["Zn", 0.6121, 0.2344, 0.8392], ["O", 0.4131, 0.0699, 0.6678], ["Zn", 0.0452, 0.7684, 0.8173], ["Zn", 0.6553, 0.3588, 0.674], ["O", 0.4289, 0.9339, 0.8397], ["O", 0.6292, 0.8964, 0.9097], ["O", 0.1982, 0.9518, 0.6316], ["O", 0.1823, 0.6333, 0.6528], ["Zn", 0.909, 0.6476, 0.7534], ["O", 0.9424, 0.3262, 0.5623], ["O", 0.045, 0.3178, 0.8339], ["O", 0.4285, 0.4826, 0.4986], ["O", 0.5906, 0.6356, 0.4821], ["Y", 0.9217, 0.7581, 0.5713], ["Y", 0.7338, 0.2652, 0.9325], ["O", 0.2988, 0.8055, 0.8958], ["Y", 0.6728, 0.7083, 0.9161], ["O", 0.6447, 0.4397, 0.7189], ["Y", 0.6676, 0.928, 0.7069], ["Y", 0.3118, 0.3731, 0.8421], ["O", 0.6514, 0.1137, 0.7159], ["O", 0.9352, 0.8807, 0.9537], ["O", 0.777, 0.7168, 0.5168]]}, "structure_after_r2scan": {"lattice_angstrom": [[12.219, 0.0, 0.0], [0.0, 12.219, 0.0], [0.0, 0.0, 33.957]], "sites_fractional": [["In", 0.9771, 0.0037, 0.4492], ["In", 0.2269, 0.1969, 0.4491], ["In", 0.0166, 0.5055, 0.4548], ["In", 0.2261, 0.7356, 0.4417], ["In", 0.5434, 0.0372, 0.4632], ["In", 0.7488, 0.2643, 0.4585], ["In", 0.4974, 0.5089, 0.444], ["In", 0.7223, 0.7028, 0.4541], ["As", 0.1302, 0.3658, 0.4077], ["As", 0.3869, 0.1118, 0.4076], ["As", 0.1148, 0.8847, 0.4051], ["As", 0.3686, 0.6263, 0.4], ["As", 0.624, 0.3733, 0.4068], ["As", 0.854, 0.1306, 0.4049], ["As", 0.6246, 0.8726, 0.4134], ["As", 0.8766, 0.6191, 0.4084], ["In", 0.9955, 0.2484, 0.3624], ["In", 0.2526, 0.0008, 0.3603], ["In", 0.995, 0.7497, 0.3611], ["In", 0.2437, 0.4906, 0.3594], ["In", 0.4948, 0.2477, 0.361], ["In", 0.7441, 0.9924, 0.3616], ["In", 0.5046, 0.7573, 0.3611], ["In", 0.7515, 0.4987, 0.3611], ["As", 0.125, 0.125, 0.3148], ["As", 0.375, 0.375, 0.3148], ["As", 0.125, 0.625, 0.3148], ["As", 0.375, 0.875, 0.3148], ["As", 0.625, 0.125, 0.3148], ["As", 0.875, 0.375, 0.3148], ["As", 0.625, 0.625, 0.3148], ["As", 0.875, 0.875, 0.3148], ["In", 0.0, 0.0, 0.2699], ["In", 0.25, 0.25, 0.2699], ["In", 0.0, 0.5, 0.2699], ["In", 0.25, 0.75, 0.2699], ["In", 0.5, 0.0, 0.2699], ["In", 0.75, 0.25, 0.2699], ["In", 0.5, 0.5, 0.2699], ["In", 0.75, 0.75, 0.2699], ["As", 0.125, 0.375, 0.2249], ["As", 0.375, 0.125, 0.2249], ["As", 0.125, 0.875, 0.2249], ["As", 0.375, 0.625, 0.2249], ["As", 0.625, 0.375, 0.2249], ["As", 0.875, 0.125, 0.2249], ["As", 0.625, 0.875, 0.2249], ["As", 0.875, 0.625, 0.2249], ["In", 0.0, 0.25, 0.1799], ["In", 0.25, 0.0, 0.1799], ["In", 0.0, 0.75, 0.1799], ["In", 0.25, 0.5, 0.1799], ["In", 0.5, 0.25, 0.1799], ["In", 0.75, 0.0, 0.1799], ["In", 0.5, 0.75, 0.1799], ["In", 0.75, 0.5, 0.1799], ["As", 0.125, 0.125, 0.1349], ["As", 0.375, 0.375, 0.1349], ["As", 0.125, 0.625, 0.1349], ["As", 0.375, 0.875, 0.1349], ["As", 0.625, 0.125, 0.1349], ["As", 0.875, 0.375, 0.1349], ["As", 0.625, 0.625, 0.1349], ["As", 0.875, 0.875, 0.1349], ["In", 0.0033, 0.9964, 0.0899], ["In", 0.2492, 0.2479, 0.0886], ["In", 0.0005, 0.5052, 0.0891], ["In", 0.2483, 0.7489, 0.0906], ["In", 0.5006, 0.9986, 0.088], ["In", 0.7502, 0.2514, 0.0895], ["In", 0.5017, 0.5012, 0.0899], ["In", 0.7513, 0.7515, 0.087], ["As", 0.1302, 0.3838, 0.0433], ["As", 0.3732, 0.1226, 0.0416], ["As", 0.1259, 0.8688, 0.0432], ["As", 0.3694, 0.6209, 0.0462], ["As", 0.6365, 0.3889, 0.045], ["As", 0.8728, 0.1171, 0.0453], ["As", 0.6233, 0.8736, 0.039], ["As", 0.8845, 0.6308, 0.0395], ["In", 0.9777, 0.2732, 0.0073], ["In", 0.2772, 0.9635, 0.9996], ["In", 0.0108, 0.7495, 0.9908], ["In", 0.2839, 0.4738, 0.9973], ["In", 0.5071, 0.2598, 0.0045], ["In", 0.716, 0.0347, 0.9979], ["In", 0.4796, 0.7471, 0.9987], ["In", 0.7785, 0.4887, 0.995], ["O", 0.4476, 0.2565, 0.733], ["Y", 0.432, 0.6544, 0.5265], ["O", 0.3769, 0.7031, 0.8001], ["O", 0.5819, 0.8984, 0.6374], ["Y", 0.2628, 0.8224, 0.8341], ["O", 0.5904, 0.2055, 0.4927], ["O", 0.7749, 0.9916, 0.651], ["Zn", 0.6749, 0.5663, 0.5309], ["Y", 0.0573, 0.5059, 0.6831], ["Zn", 0.7543, 0.8621, 0.5132], ["O", 0.7767, 0.7605, 0.7032], ["Y", 0.8584, 0.0492, 0.547], ["O", 0.2802, 0.2674, 0.6755], ["O", 0.5589, 0.4478, 0.7945], ["O", 0.119, 0.6378, 0.4735], ["Y", 0.2681, 0.4116, 0.5282], ["Y", 0.4688, 0.4874, 0.9241], ["Y", 0.3758, 0.8763, 0.7135], ["Zn", 0.1252, 0.9343, 0.5773], ["O", 0.0766, 0.1331, 0.4694], ["Y", 0.7321, 0.4094, 0.7754], ["Y", 0.795, 0.1061, 0.7556], ["Y", 0.0566, 0.3086, 0.9017], ["O", 0.8862, 0.3813, 0.4653], ["O", 0.2739, 0.9755, 0.5601], ["Y", 0.95, 0.9862, 0.6523], ["Zn", 0.496, 0.411, 0.7436], ["Y", 0.2469, 0.6034, 0.7701], ["Y", 0.1492, 0.7955, 0.6707], ["O", 0.3962, 0.8745, 0.9702], ["O", 0.4209, 0.3245, 0.5628], ["O", 0.9841, 0.3592, 0.6509], ["O", 0.7382, 0.7113, 0.6233], ["O", 0.4609, 0.2194, 0.8457], ["O", 0.3575, 0.4885, 0.73], ["O", 0.7174, 0.4374, 0.6358], ["O", 0.3684, 0.47, 0.6272], ["O", 0.6116, 0.738, 0.8236], ["O", 0.8711, 0.3227, 0.8937], ["Y", 0.7687, 0.8101, 0.823], ["O", 0.1144, 0.6987, 0.9469], ["Y", 0.6143, 0.0856, 0.6311], ["Y", 0.2258, 0.1016, 0.9051], ["O", 0.9339, 0.5585, 0.5848], ["O", 0.4926, 0.0684, 0.5831], ["O", 0.2393, 0.1814, 0.6027], ["Zn", 0.5262, 0.338, 0.5171], ["O", 0.853, 0.928, 0.8638], ["Y", 0.2297, 0.0883, 0.6654], ["O", 0.0483, 0.4892, 0.8939], ["O", 0.5336, 0.6507, 0.9535], ["O", 0.5334, 0.8292, 0.7378], ["Zn", 0.7349, 0.9954, 0.8967], ["O", 0.3898, 0.7779, 0.6527], ["Y", 0.7097, 0.5749, 0.6881], ["O", 0.5534, 0.2591, 0.6424], ["O", 0.5937, 0.5615, 0.8829], ["O", 0.7168, 0.149, 0.8751], ["O", 0.3091, 0.7659, 0.4952], ["Y", 0.8698, 0.242, 0.836], ["Y", 0.0266, 0.9799, 0.8453], ["Zn", 0.1112, 0.1846, 0.7978], ["O", 0.3737, 0.5022, 0.866], ["O", 0.2735, 0.5906, 0.5508], ["O", 0.7171, 0.2283, 0.7982], ["O", 0.0027, 0.8636, 0.7056], ["O", 0.2154, 0.4307, 0.7933], ["O", 0.9088, 0.7477, 0.7887], ["O", 0.4131, 0.377, 0.9777], ["O", 0.4481, 0.7979, 0.5657], ["O", 0.0024, 0.052, 0.5854], ["O", 0.8957, 0.9403, 0.4963], ["O", 0.5692, 0.321, 0.9185], ["O", 0.0352, 0.1041, 0.8914], ["O", 0.0667, 0.8199, 0.8741], ["Y", 0.5066, 0.5866, 0.8289], ["Zn", 0.7339, 0.8716, 0.6165], ["O", 0.9656, 0.0927, 0.7992], ["O", 0.4043, 0.0693, 0.9082], ["Y", 0.2645, 0.3103, 0.7408], ["O", 0.9208, 0.074, 0.7138], ["O", 0.079, 0.7922, 0.5538], ["O", 0.6572, 0.9837, 0.5071], ["O", 0.1684, 0.6573, 0.8283], ["Zn", 0.5056, 0.1075, 0.735], ["Zn", 0.8796, 0.8346, 0.7395], ["O", 0.84, 0.3362, 0.9789], ["Zn", 0.2319, 0.5458, 0.6035], ["O", 0.8921, 0.2999, 0.7565], ["O", 0.2686, 0.2118, 0.7994], ["Y", 0.4514, 0.8944, 0.9056], ["Y", 0.3881, 0.9222, 0.61], ["O", 0.1693, 0.9783, 0.9495], ["Y", 0.3731, 0.0744, 0.8186], ["O", 0.8635, 0.4369, 0.8223], ["Y", 0.9831, 0.0418, 0.9485], ["O", 0.8042, 0.0689, 0.9452], ["Zn", 0.4317, 0.2226, 0.6757], ["O", 0.7205, 0.1477, 0.5798], ["O", 0.0553, 0.5812, 0.7482], ["Y", 0.0616, 0.2348, 0.6047], ["Zn", 0.484, 0.1998, 0.9066], ["O", 0.2704, 0.7195, 0.7183], ["O", 0.1, 0.3791, 0.7252], ["O", 0.5517, 0.5888, 0.57], ["O", 0.1655, 0.3988, 0.5871], ["Zn", 0.9208, 0.803, 0.8997], ["O", 0.2318, 0.2738, 0.8909], ["O", 0.0543, 0.209, 0.9583], ["Zn", 0.1668, 0.8338, 0.9234], ["Y", 0.3661, 0.5997, 0.6774], ["Zn", 0.871, 0.465, 0.6257], ["O", 0.9781, 0.8073, 0.6298], ["O", 0.1124, 0.884, 0.7958], ["O", 0.543, 0.5909, 0.6606], ["Zn", 0.8731, 0.7266, 0.6589], ["Zn", 0.1703, 0.6978, 0.5249], ["O", 0.2103, 0.9469, 0.7076], ["O", 0.7679, 0.9282, 0.7653], ["O", 0.8949, 0.5722, 0.6738], ["Zn", 0.2946, 0.3274, 0.6203], ["O", 0.8087, 0.8856, 0.568], ["Y", 0.5536, 0.7208, 0.6167], ["Zn", 0.0218, 0.4547, 0.5599], ["Y", 0.8737, 0.5102, 0.8836], ["O", 0.0867, 0.4301, 0.5083], ["Zn", 0.3577, 0.898, 0.5203], ["O", 0.7713, 0.5639, 0.7492], ["Y", 0.3463, 0.1421, 0.55], ["O", 0.8307, 0.1941, 0.5071], ["O", 0.8285, 0.6933, 0.8741], ["O", 0.4127, 0.033, 0.5006], ["O", 0.2932, 0.5312, 0.9414], ["O", 0.2214, 0.013, 0.85], ["O", 0.6623, 0.4035, 0.5444], ["O", 0.2536, 0.246, 0.5066], ["Zn", 0.7748, 0.2897, 0.5536], ["Y", 0.5405, 0.4311, 0.6026], ["Y", 0.0289, 0.4216, 0.7856], ["O", 0.1358, 0.1622, 0.7385], ["Y", 0.1929, 0.6048, 0.8975], ["O", 0.7811, 0.5552, 0.9395], ["Zn", 0.4999, 0.8186, 0.7943], ["O", 0.0574, 0.1342, 0.6573], ["Y", 0.9926, 0.2749, 0.4976], ["Y", 0.9964, 0.2426, 0.7055], ["O", 0.6174, 0.1579, 0.9755], ["Zn", 0.6042, 0.0996, 0.5415], ["Y", 0.0735, 0.9899, 0.7453], ["O", 0.4079, 0.0129, 0.7608], ["Zn", 0.6117, 0.2128, 0.8383], ["O", 0.414, 0.047, 0.6681], ["Zn", 0.0441, 0.7429, 0.8162], ["Zn", 0.6588, 0.3319, 0.6725], ["O", 0.4295, 0.9072, 0.8386], ["O", 0.631, 0.8738, 0.9071], ["O", 0.1974, 0.9275, 0.6311], ["O", 0.1813, 0.6088, 0.6525], ["Zn", 0.9074, 0.6223, 0.7521], ["O", 0.9416, 0.3045, 0.5621], ["O", 0.0452, 0.2928, 0.8326], ["O", 0.4248, 0.4629, 0.4971], ["O", 0.5872, 0.6192, 0.4807], ["Y", 0.9195, 0.7357, 0.5709], ["Y", 0.7344, 0.2468, 0.9319], ["O", 0.2983, 0.7818, 0.8948], ["Y", 0.6731, 0.6867, 0.9141], ["O", 0.6427, 0.4129, 0.7173], ["Y", 0.6654, 0.9011, 0.7061], ["Y", 0.3129, 0.3477, 0.8411], ["O", 0.6482, 0.0865, 0.7138], ["O", 0.9373, 0.8622, 0.9525], ["O", 0.7739, 0.6984, 0.5155]]}, "definitions": "The barrier for holes is the channel's valence edge less the insulator's, and that for electrons is the insulator's conduction edge less the channel's. By our own rule, the glass's valence edge passes over one filled level for every 20 anions, which in oxides usually puts it 0.2 to 0.7 eV under the highest, and with nitrogen can put it further. Its conduction edge passes over up to as many empty levels that are spread over fewer than ten atoms.", "run_times": ["r²SCAN and HSE06 on the channel's crystal in our DFT code (8 atoms): 52 s on 16 vCPUs (AMD EPYC).", "melt, quench and vibrations of the glass with PET-MAD, 6 runs (108 atoms): 1,004 to 2,085 s each on 4 vCPUs (AMD EPYC, Intel Xeon).", "r²SCAN relaxation of the glass in our DFT code, 6 runs (108 atoms): 96 to 757 s each on 16 vCPUs (AMD EPYC, Intel Xeon).", "levels of the glass in our DFT code, once with HSE06 and twice with dielectric-dependent PBE0, 6 runs (108 atoms): 250 to 491 s each on 16 vCPUs (AMD EPYC, Intel Xeon).", "melt and quench of the insulator on the channel with PET-MAD, 10 runs (261 atoms): 808 to 1,830 s each on 16 vCPUs (AMD EPYC, Intel Xeon).", "r²SCAN relaxation of the stack in our DFT code, 10 runs (261 atoms): 241 to 1,150 s each on 16 vCPUs (AMD EPYC, Intel Xeon)."]}